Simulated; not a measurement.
{"material": "amorphous Nd₀.₉In₀.₁O₁.₅ on Ge", "family": "amorphous insulators on silicon, germanium and other cubic channels", "design": {"channel": "Ge", "host": "Nd", "guest": "In", "share": 0.1, "nitrogen": 0}, "what": "one periodic stack of amorphous Nd₀.₉In₀.₁O₁.₅ and Ge(001), with two interfaces", "formula": "In5Nd43Ge88O88", "method": "A stack is periodic, with two abrupt interfaces on Ge(001), and has no native oxide, interlayer, hydrogen or fixed charge. The insulator has just enough extra anions to take the electrons of the faces' cut bonds. The insulator was melted and quenched between the faces by the learned potential PET-MAD, with every mass set to 25 u, under restraints that keep the channel whole, its back bonds free of anions, the anions apart and the film unpolarised. Then r²SCAN relaxed it for up to about eight steps at one k-point, with the channel's inner planes held, and lined up the two sides by the potentials at their atoms. The insulator's edges are medians over 6 cells of the glass alone, which PET-MAD quenched and r²SCAN relaxed. They are from PBE0 with 1/ε∞ of exact exchange, in one snapshot of PET-MAD's zero-point and 300 K vibrations. The channel's edges are HSE06's at r²SCAN's lattice, with the valence edge raised as spin–orbit coupling raises r²SCAN's. The code is our DFT code, but for the channel's lattice and spin–orbit shift and the glass's ε∞, which are VASP's.", "check_against_measurements": {"summary": "This method failed its check, against internal photoemission from one group on 12 channels and photoemission from seven groups on silicon. Between channels, a change in the insulator's conduction edge over the channel's valence edge was 0.68 eV off (root mean square), where 0.5 was allowed and predicting no change gives 0.70. A change of insulator was 0.69 eV off for electrons, against 0.64, and 0.87 for holes, against 0.92. Without silica, both were about twice as far off as predicting no change. Against internal photoemission, the conduction edges of insulators other than silica lay 0.5 eV too low on silicon, on average, and 0.5 eV too high on germanium. Barriers for holes were 0.7 eV too high on average, and Al₂O₃'s and HfO₂'s on silicon 0.9 to 2.3 eV too high. Nine of the alloy channels weren't compared, SiGe among them. The channel's gap, which the barrier for electrons subtracts, is unchecked, as are the density, the permittivity and the bonds.", "properties": {}}, "known_limit": "Where our DFT code holds a lanthanide's 4f shell in the core, it uses pslibrary's PAW files with an added f projector. That projector was set by agreement with VASP, so a repeat in VASP isn't wholly independent.", "caveats": ["The potential feels no long-range field, and it sets where the ions near the interface end up, and so the interface's dipole. Melting eight pairs again in r²SCAN moved their mean barriers by up to 0.7 eV, and the standard errors leave that out.", "A stack has a gap if r²SCAN gives it over 0.3 eV at its one k-point. The others are averaged in, and the mean is unsound if they are the majority.", "The learned potential treated Nd as La. DFT has Nd with its 4f shell in the core, so the edges leave out any 4f levels.", "By our own rule, a cell is partly crystallised if its cations' strongest Bragg peak is over half a perfect crystal's. Glassy ones have 0.15 to 0.4 of it, and some lie between.", "The hybrid's gaps of these glasses can miss those of real films by about 2 eV either way. Silica's is 9.9 eV against a measured 8.9 (Afanas'ev and Stesmans, 2000)."], "this_stack": {"electron_barrier_ev": 2.289, "hole_barrier_ev": 1.645, "r2scan_gap_at_one_k_point_ev": 0.948}, "mean_of_all_stacks": {"electron_barrier_ev": 2.263, "hole_barrier_ev": 1.672, "percent_with_a_gap": 80.0}, "partly_crystallised": false, "strongest_bragg_peak_of_the_cations": 0.273, "mean_atom_of_the_channel_faces": {"bonds_to_insulator_anions": 2.0, "bonds_to_insulator_cations": 0.0, "bonds_along_the_face": 0.0, "share_with_under_four_bonds": 0.0}, "largest_force_left_ev_angstrom": 0.28, "quench_ps": 14.4, "structure_from_learned_potential": {"lattice_angstrom": [[11.361, 0.0, 0.0], [0.0, 11.361, 0.0], [0.0, 0.0, 34.516]], "sites_fractional": [["Ge", 0.0218, 0.026, 0.412], ["Ge", 0.2325, 0.2385, 0.4114], ["Ge", 0.9903, 0.4772, 0.4124], ["Ge", 0.269, 0.7762, 0.4074], ["Ge", 0.4842, 0.9868, 0.4052], ["Ge", 0.7776, 0.2658, 0.4146], ["Ge", 0.5181, 0.5156, 0.4088], ["Ge", 0.7354, 0.7338, 0.4076], ["Ge", 0.1256, 0.3737, 0.3691], ["Ge", 0.3704, 0.1293, 0.3691], ["Ge", 0.1263, 0.8859, 0.3694], ["Ge", 0.3756, 0.6266, 0.3694], ["Ge", 0.6344, 0.3721, 0.3721], ["Ge", 0.8789, 0.1285, 0.3711], ["Ge", 0.6276, 0.8752, 0.3676], ["Ge", 0.8808, 0.6203, 0.3711], ["Ge", 0.9999, 0.2506, 0.3286], ["Ge", 0.2509, 0.0036, 0.3277], ["Ge", 0.0024, 0.7519, 0.3304], ["Ge", 0.25, 0.5009, 0.3294], ["Ge", 0.5029, 0.2525, 0.3304], ["Ge", 0.7541, 0.0039, 0.3297], ["Ge", 0.5006, 0.7497, 0.3282], ["Ge", 0.7518, 0.5, 0.3294], ["Ge", 0.125, 0.125, 0.288], ["Ge", 0.375, 0.375, 0.288], ["Ge", 0.125, 0.625, 0.288], ["Ge", 0.375, 0.875, 0.288], ["Ge", 0.625, 0.125, 0.288], ["Ge", 0.875, 0.375, 0.288], ["Ge", 0.625, 0.625, 0.288], ["Ge", 0.875, 0.875, 0.288], ["Ge", 0.0, 0.0, 0.2469], ["Ge", 0.25, 0.25, 0.2469], ["Ge", 0.0, 0.5, 0.2469], ["Ge", 0.25, 0.75, 0.2469], ["Ge", 0.5, 0.0, 0.2469], ["Ge", 0.75, 0.25, 0.2469], ["Ge", 0.5, 0.5, 0.2469], ["Ge", 0.75, 0.75, 0.2469], ["Ge", 0.125, 0.375, 0.2057], ["Ge", 0.375, 0.125, 0.2057], ["Ge", 0.125, 0.875, 0.2057], ["Ge", 0.375, 0.625, 0.2057], ["Ge", 0.625, 0.375, 0.2057], ["Ge", 0.875, 0.125, 0.2057], ["Ge", 0.625, 0.875, 0.2057], ["Ge", 0.875, 0.625, 0.2057], ["Ge", 0.0, 0.25, 0.1646], ["Ge", 0.25, 0.0, 0.1646], ["Ge", 0.0, 0.75, 0.1646], ["Ge", 0.25, 0.5, 0.1646], ["Ge", 0.5, 0.25, 0.1646], ["Ge", 0.75, 0.0, 0.1646], ["Ge", 0.5, 0.75, 0.1646], ["Ge", 0.75, 0.5, 0.1646], ["Ge", 0.125, 0.125, 0.1234], ["Ge", 0.375, 0.375, 0.1234], ["Ge", 0.125, 0.625, 0.1234], ["Ge", 0.375, 0.875, 0.1234], ["Ge", 0.625, 0.125, 0.1234], ["Ge", 0.875, 0.375, 0.1234], ["Ge", 0.625, 0.625, 0.1234], ["Ge", 0.875, 0.875, 0.1234], ["Ge", 1.0, 0.0002, 0.082], ["Ge", 0.2534, 0.2479, 0.0814], ["Ge", 0.0028, 0.4992, 0.0808], ["Ge", 0.2475, 0.7512, 0.0805], ["Ge", 0.5031, 0.0008, 0.0811], ["Ge", 0.7528, 0.2451, 0.0787], ["Ge", 0.5003, 0.497, 0.0802], ["Ge", 0.7557, 0.7479, 0.0818], ["Ge", 0.1273, 0.3718, 0.04], ["Ge", 0.3789, 0.1237, 0.0389], ["Ge", 0.1208, 0.878, 0.0394], ["Ge", 0.3714, 0.6251, 0.039], ["Ge", 0.6201, 0.3646, 0.0369], ["Ge", 0.8849, 0.1195, 0.0367], ["Ge", 0.6387, 0.8818, 0.0416], ["Ge", 0.883, 0.6267, 0.0389], ["Ge", 0.0286, 0.2312, 0.9966], ["Ge", 0.2392, 0.0121, 0.9991], ["Ge", 0.9912, 0.7682, 0.9948], ["Ge", 0.2605, 0.4828, 0.9969], ["Ge", 0.4746, 0.2613, 0.9923], ["Ge", 0.7789, 0.9758, 0.995], ["Ge", 0.5207, 0.7448, 0.0045], ["Ge", 0.7343, 0.5146, 0.0023], ["Nd", 0.6897, 0.9768, 0.8253], ["Nd", 0.8611, 0.2068, 0.5678], ["O", 0.6396, 0.1285, 0.8722], ["O", 0.0051, 0.1019, 0.6009], ["O", 0.0703, 0.2687, 0.7287], ["O", 0.2773, 0.3121, 0.4535], ["In", 0.6971, 0.066, 0.667], ["Nd", 0.4318, 0.1638, 0.82], ["O", 0.8511, 0.6729, 0.8997], ["O", 0.4927, 0.7957, 0.9566], ["O", 0.3327, 0.4505, 0.6237], ["O", 0.4368, 0.592, 0.9059], ["O", 0.3906, 0.6683, 0.5167], ["O", 0.1348, 0.8937, 0.6527], ["Nd", 0.085, 0.4751, 0.7211], ["O", 0.756, 0.1922, 0.709], ["Nd", 0.0615, 0.3109, 0.4949], ["Nd", 0.1839, 0.1027, 0.9087], ["O", 0.7743, 0.4946, 0.9535], ["O", 0.1939, 0.8377, 0.7885], ["O", 0.2847, 0.9541, 0.9537], ["Nd", 0.39, 0.4581, 0.7686], ["Nd", 0.5881, 0.6735, 0.4947], ["O", 0.4536, 0.3538, 0.8443], ["O", 0.304, 0.7659, 0.869], ["O", 0.6649, 0.6957, 0.7916], ["O", 0.4839, 0.2156, 0.9436], ["O", 0.1318, 0.9549, 0.8648], ["O", 0.9737, 0.1858, 0.8105], ["O", 0.3782, 0.6487, 0.7953], ["O", 0.597, 0.9538, 0.631], ["O", 0.8701, 0.8571, 0.9744], ["O", 0.2415, 0.0931, 0.7995], ["O", 0.2163, 0.5242, 0.9491], ["Nd", 0.5007, 0.6933, 0.8456], ["O", 0.1535, 0.4889, 0.7847], ["Nd", 0.1676, 0.8237, 0.7227], ["O", 0.6817, 0.7626, 0.7067], ["O", 0.3875, 0.2407, 0.7522], ["O", 0.4692, 0.9132, 0.8068], ["Nd", 0.9924, 0.7529, 0.4702], ["O", 0.4327, 0.1201, 0.5182], ["Nd", 0.7292, 0.9906, 0.4819], ["O", 0.2549, 0.1253, 0.6809], ["Nd", 0.1674, 0.6655, 0.8244], ["O", 0.972, 0.7405, 0.7149], ["O", 0.3798, 0.879, 0.4257], ["Nd", 0.277, 0.5394, 0.4799], ["Nd", 0.048, 0.9658, 0.5507], ["O", 0.6665, 0.5727, 0.5404], ["O", 0.067, 0.7319, 0.9515], ["O", 0.5331, 0.0498, 0.4484], ["O", 0.9809, 0.5035, 0.6275], ["O", 0.9941, 0.0495, 0.9236], ["Nd", 0.3906, 0.2893, 0.6707], ["O", 0.6589, 0.5503, 0.8624], ["O", 0.8965, 0.3608, 0.432], ["Nd", 0.3865, 0.976, 0.6561], ["Nd", 0.6726, 0.3562, 0.8385], ["Nd", 0.8759, 0.2553, 0.7583], ["O", 0.6229, 0.6293, 0.4217], ["O", 0.0823, 0.0085, 0.7332], ["Nd", 0.6978, 0.5446, 0.7445], ["O", 0.5761, 0.3655, 0.6926], ["O", 0.8621, 0.4322, 0.716], ["Nd", 0.3649, 0.6036, 0.6721], ["Nd", 0.9633, 0.8602, 0.8983], ["O", 0.3869, 0.9513, 0.5889], ["Nd", 0.0395, 0.0641, 0.6664], ["Nd", 0.1478, 0.4548, 0.5926], ["Nd", 0.8417, 0.5607, 0.573], ["O", 0.8485, 0.9597, 0.6737], ["O", 0.5802, 0.3091, 0.5376], ["In", 0.212, 0.1529, 0.7427], ["O", 0.945, 0.7992, 0.5262], ["Nd", 0.8429, 0.6245, 0.8343], ["O", 0.5939, 0.4009, 0.7747], ["Nd", 0.7586, 0.3592, 0.6624], ["Nd", 0.3237, 0.7599, 0.5751], ["Nd", 0.9673, 0.4937, 0.9249], ["Nd", 0.5314, 0.0102, 0.9178], ["Nd", 0.6598, 0.6603, 0.9218], ["O", 0.7181, 0.2069, 0.4568], ["O", 0.204, 0.7253, 0.4501], ["O", 0.2901, 0.4394, 0.7089], ["O", 0.0453, 0.5411, 0.8642], ["Nd", 0.019, 0.9805, 0.8052], ["O", 0.5259, 0.1008, 0.6925], ["O", 0.2027, 0.2986, 0.8821], ["O", 0.0522, 0.5239, 0.457], ["O", 0.0007, 0.1393, 0.5189], ["Nd", 0.5129, 0.2604, 0.4812], ["O", 0.9823, 0.7709, 0.83], ["In", 0.8346, 0.8557, 0.7243], ["O", 0.6241, 0.6284, 0.9909], ["O", 0.8819, 0.349, 0.8791], ["Nd", 0.8404, 0.1592, 0.9063], ["O", 0.3727, 0.0512, 0.8746], ["O", 0.1699, 0.6391, 0.6865], ["O", 0.9568, 0.9531, 0.4511], ["O", 0.2119, 0.885, 0.5283], ["O", 0.835, 0.7238, 0.612], ["O", 0.6981, 0.4818, 0.6137], ["O", 0.8317, 0.4395, 0.7991], ["O", 0.8267, 0.9561, 0.7728], ["Nd", 0.0179, 0.7118, 0.644], ["O", 0.4765, 0.4837, 0.4573], ["Nd", 0.5238, 0.4457, 0.5834], ["Nd", 0.5065, 0.7858, 0.7513], ["O", 0.9573, 0.3875, 0.5466], ["Nd", 0.5505, 0.1058, 0.5762], ["O", 0.7337, 0.0731, 0.5383], ["O", 0.1226, 0.1366, 0.4312], ["O", 0.6327, 0.1633, 0.791], ["O", 0.7174, 0.0377, 0.953], ["O", 0.3738, 0.3815, 0.9802], ["Nd", 0.3846, 0.943, 0.4982], ["In", 0.5798, 0.2266, 0.7368], ["In", 0.2951, 0.927, 0.8332], ["O", 0.3738, 0.8172, 0.6982], ["O", 0.9764, 0.2949, 0.9539], ["O", 0.1595, 0.655, 0.5927], ["O", 0.1546, 0.1399, 0.9813], ["O", 0.4963, 0.5953, 0.7259], ["O", 0.5761, 0.8729, 0.5054], ["O", 0.7424, 0.1881, 0.6223], ["O", 0.7759, 0.7728, 0.4553], ["Nd", 0.0578, 0.3524, 0.8369], ["O", 0.8599, 0.9936, 0.8594], ["O", 0.2074, 0.4263, 0.5268], ["Nd", 0.37, 0.3941, 0.906], ["Nd", 0.2977, 0.7274, 0.934], ["Nd", 0.6572, 0.762, 0.6382], ["O", 0.4769, 0.6765, 0.6164], ["O", 0.6122, 0.8413, 0.8801], ["O", 0.481, 0.2545, 0.6122]]}, "structure_after_r2scan": {"lattice_angstrom": [[11.361, 0.0, 0.0], [0.0, 11.361, 0.0], [0.0, 0.0, 34.516]], "sites_fractional": [["Ge", 0.0231, 0.0184, 0.4086], ["Ge", 0.2147, 0.242, 0.4143], ["Ge", 0.9819, 0.4833, 0.4138], ["Ge", 0.2761, 0.7742, 0.4128], ["Ge", 0.4811, 0.9883, 0.4128], ["Ge", 0.7878, 0.2553, 0.4155], ["Ge", 0.5234, 0.5055, 0.4132], ["Ge", 0.7315, 0.7258, 0.4134], ["Ge", 0.1197, 0.3781, 0.3699], ["Ge", 0.3693, 0.1318, 0.3746], ["Ge", 0.136, 0.8784, 0.3701], ["Ge", 0.3815, 0.6239, 0.3733], ["Ge", 0.6382, 0.3671, 0.3742], ["Ge", 0.8822, 0.1246, 0.369], ["Ge", 0.6239, 0.8748, 0.3736], ["Ge", 0.8727, 0.6222, 0.3719], ["Ge", 0.0002, 0.2526, 0.3277], ["Ge", 0.2548, 0.0058, 0.329], ["Ge", 0.0024, 0.7507, 0.3309], ["Ge", 0.2515, 0.5024, 0.3304], ["Ge", 0.5015, 0.2502, 0.3318], ["Ge", 0.7494, 0.9991, 0.3304], ["Ge", 0.5023, 0.7497, 0.3301], ["Ge", 0.7498, 0.4978, 0.3297], ["Ge", 0.125, 0.125, 0.288], ["Ge", 0.375, 0.375, 0.288], ["Ge", 0.125, 0.625, 0.288], ["Ge", 0.375, 0.875, 0.288], ["Ge", 0.625, 0.125, 0.288], ["Ge", 0.875, 0.375, 0.288], ["Ge", 0.625, 0.625, 0.288], ["Ge", 0.875, 0.875, 0.288], ["Ge", 0.0, 0.0, 0.2469], ["Ge", 0.25, 0.25, 0.2469], ["Ge", 0.0, 0.5, 0.2469], ["Ge", 0.25, 0.75, 0.2469], ["Ge", 0.5, 0.0, 0.2469], ["Ge", 0.75, 0.25, 0.2469], ["Ge", 0.5, 0.5, 0.2469], ["Ge", 0.75, 0.75, 0.2469], ["Ge", 0.125, 0.375, 0.2057], ["Ge", 0.375, 0.125, 0.2057], ["Ge", 0.125, 0.875, 0.2057], ["Ge", 0.375, 0.625, 0.2057], ["Ge", 0.625, 0.375, 0.2057], ["Ge", 0.875, 0.125, 0.2057], ["Ge", 0.625, 0.875, 0.2057], ["Ge", 0.875, 0.625, 0.2057], ["Ge", 0.0, 0.25, 0.1646], ["Ge", 0.25, 0.0, 0.1646], ["Ge", 0.0, 0.75, 0.1646], ["Ge", 0.25, 0.5, 0.1646], ["Ge", 0.5, 0.25, 0.1646], ["Ge", 0.75, 0.0, 0.1646], ["Ge", 0.5, 0.75, 0.1646], ["Ge", 0.75, 0.5, 0.1646], ["Ge", 0.125, 0.125, 0.1234], ["Ge", 0.375, 0.375, 0.1234], ["Ge", 0.125, 0.625, 0.1234], ["Ge", 0.375, 0.875, 0.1234], ["Ge", 0.625, 0.125, 0.1234], ["Ge", 0.875, 0.375, 0.1234], ["Ge", 0.625, 0.625, 0.1234], ["Ge", 0.875, 0.875, 0.1234], ["Ge", 0.9992, 0.0008, 0.0822], ["Ge", 0.2514, 0.2491, 0.0821], ["Ge", 0.0009, 0.4994, 0.0809], ["Ge", 0.2469, 0.7521, 0.0812], ["Ge", 0.5026, 0.0006, 0.0819], ["Ge", 0.7519, 0.2459, 0.0791], ["Ge", 0.4996, 0.4967, 0.081], ["Ge", 0.7557, 0.747, 0.0815], ["Ge", 0.1241, 0.3703, 0.0405], ["Ge", 0.3741, 0.121, 0.0406], ["Ge", 0.1206, 0.8786, 0.0398], ["Ge", 0.371, 0.6254, 0.0408], ["Ge", 0.6179, 0.3648, 0.0375], ["Ge", 0.8818, 0.1189, 0.0369], ["Ge", 0.6342, 0.8797, 0.0422], ["Ge", 0.8822, 0.6252, 0.0374], ["Ge", 0.0259, 0.2299, 0.9965], ["Ge", 0.2355, 0.0145, 0.9987], ["Ge", 0.9912, 0.7717, 0.9943], ["Ge", 0.261, 0.4835, 0.9997], ["Ge", 0.4687, 0.2573, 0.9948], ["Ge", 0.7738, 0.9734, 0.9961], ["Ge", 0.516, 0.7433, 0.005], ["Ge", 0.7264, 0.5162, 0.0022], ["Nd", 0.6675, 0.9568, 0.8274], ["Nd", 0.8673, 0.2002, 0.5724], ["O", 0.6333, 0.1034, 0.8759], ["O", 0.01, 0.0903, 0.6016], ["O", 0.0516, 0.2511, 0.7189], ["O", 0.224, 0.3292, 0.4562], ["In", 0.6897, 0.0482, 0.6722], ["Nd", 0.4018, 0.1642, 0.8253], ["O", 0.8375, 0.6605, 0.8995], ["O", 0.4785, 0.7923, 0.9582], ["O", 0.3276, 0.4435, 0.6221], ["O", 0.4331, 0.5813, 0.9073], ["O", 0.4048, 0.6319, 0.523], ["O", 0.1448, 0.8925, 0.6562], ["Nd", 0.0641, 0.4649, 0.7112], ["O", 0.7226, 0.1772, 0.7167], ["Nd", 0.0353, 0.3371, 0.4979], ["Nd", 0.1731, 0.0823, 0.9068], ["O", 0.7521, 0.4839, 0.9537], ["O", 0.174, 0.817, 0.7892], ["O", 0.2836, 0.958, 0.954], ["Nd", 0.3637, 0.4432, 0.762], ["Nd", 0.596, 0.6699, 0.5026], ["O", 0.4579, 0.3269, 0.8593], ["O", 0.2805, 0.7403, 0.8676], ["O", 0.6508, 0.6676, 0.7896], ["O", 0.4706, 0.2072, 0.947], ["O", 0.1194, 0.9391, 0.864], ["O", 0.9671, 0.1743, 0.8062], ["O", 0.3447, 0.6005, 0.8017], ["O", 0.5945, 0.9496, 0.6314], ["O", 0.8641, 0.8544, 0.9775], ["O", 0.2269, 0.072, 0.801], ["O", 0.2198, 0.5289, 0.9531], ["Nd", 0.4806, 0.6693, 0.8422], ["O", 0.1243, 0.4595, 0.7807], ["Nd", 0.1637, 0.8192, 0.7235], ["O", 0.6679, 0.7873, 0.7026], ["O", 0.3566, 0.2304, 0.7563], ["O", 0.4588, 0.8587, 0.8072], ["Nd", 0.0006, 0.7614, 0.4731], ["O", 0.4525, 0.1426, 0.5281], ["Nd", 0.7639, 0.9708, 0.4927], ["O", 0.2502, 0.1173, 0.6802], ["Nd", 0.1482, 0.6409, 0.8216], ["O", 0.9692, 0.7411, 0.713], ["O", 0.3779, 0.8804, 0.4343], ["Nd", 0.2836, 0.5271, 0.4804], ["Nd", 0.0711, 0.9878, 0.5476], ["O", 0.668, 0.5985, 0.5552], ["O", 0.0696, 0.7442, 0.9517], ["O", 0.5319, 0.0525, 0.4556], ["O", 0.9991, 0.5076, 0.6374], ["O", 0.9873, 0.032, 0.9245], ["Nd", 0.3745, 0.2823, 0.6703], ["O", 0.6485, 0.5377, 0.8632], ["O", 0.8967, 0.3604, 0.434], ["Nd", 0.3738, 0.9627, 0.6562], ["Nd", 0.6574, 0.3425, 0.842], ["Nd", 0.8725, 0.2513, 0.7534], ["O", 0.621, 0.6213, 0.4311], ["O", 0.0702, 0.9998, 0.7357], ["Nd", 0.6686, 0.5015, 0.7491], ["O", 0.5378, 0.3538, 0.705], ["O", 0.8324, 0.4155, 0.7128], ["Nd", 0.3499, 0.6007, 0.6723], ["Nd", 0.9579, 0.8415, 0.8951], ["O", 0.3923, 0.9499, 0.5859], ["Nd", 0.0415, 0.0612, 0.6677], ["Nd", 0.147, 0.4693, 0.5933], ["Nd", 0.8289, 0.5387, 0.5898], ["O", 0.8553, 0.9721, 0.6795], ["O", 0.6141, 0.3364, 0.5464], ["In", 0.1931, 0.142, 0.7439], ["O", 0.9323, 0.8642, 0.5222], ["Nd", 0.8253, 0.6112, 0.8327], ["O", 0.5555, 0.376, 0.7832], ["Nd", 0.6996, 0.3334, 0.6661], ["Nd", 0.3266, 0.7559, 0.5723], ["Nd", 0.9263, 0.466, 0.9179], ["Nd", 0.5193, 0.9958, 0.9177], ["Nd", 0.6426, 0.6524, 0.9194], ["O", 0.7444, 0.1873, 0.4584], ["O", 0.2051, 0.707, 0.4521], ["O", 0.268, 0.4264, 0.7027], ["O", 0.0152, 0.5177, 0.8595], ["Nd", 0.0033, 0.9654, 0.8051], ["O", 0.5055, 0.0901, 0.6914], ["O", 0.1973, 0.2782, 0.88], ["O", 0.0268, 0.5389, 0.4593], ["O", 0.9963, 0.1522, 0.5199], ["Nd", 0.5698, 0.2542, 0.4919], ["O", 0.967, 0.7563, 0.8311], ["In", 0.831, 0.851, 0.7246], ["O", 0.6228, 0.6337, 0.9907], ["O", 0.8557, 0.3217, 0.8786], ["Nd", 0.8263, 0.1285, 0.904], ["O", 0.3634, 0.026, 0.874], ["O", 0.1633, 0.6377, 0.6904], ["O", 0.9521, 0.9405, 0.4455], ["O", 0.2274, 0.8828, 0.5245], ["O", 0.8389, 0.7178, 0.6167], ["O", 0.6764, 0.501, 0.6298], ["O", 0.803, 0.4216, 0.797], ["O", 0.8083, 0.9306, 0.7771], ["Nd", 0.0226, 0.7192, 0.6456], ["O", 0.4776, 0.449, 0.4588], ["Nd", 0.5197, 0.4642, 0.5885], ["Nd", 0.5125, 0.7725, 0.7471], ["O", 0.9465, 0.3874, 0.5571], ["Nd", 0.5642, 0.1169, 0.5855], ["O", 0.72, 0.0959, 0.5401], ["O", 0.1163, 0.1277, 0.4308], ["O", 0.5822, 0.1251, 0.7962], ["O", 0.7061, 0.0316, 0.9551], ["O", 0.3741, 0.3818, 0.9841], ["Nd", 0.4119, 0.963, 0.5088], ["In", 0.5473, 0.1987, 0.7422], ["In", 0.283, 0.9039, 0.8312], ["O", 0.3661, 0.8103, 0.6996], ["O", 0.9682, 0.2954, 0.9558], ["O", 0.1658, 0.6662, 0.5965], ["O", 0.1504, 0.1401, 0.9807], ["O", 0.4759, 0.5861, 0.7263], ["O", 0.592, 0.8649, 0.5107], ["O", 0.7466, 0.1742, 0.627], ["O", 0.7878, 0.7572, 0.4601], ["Nd", 0.052, 0.3343, 0.8339], ["O", 0.8466, 0.9753, 0.8597], ["O", 0.1794, 0.4488, 0.5271], ["Nd", 0.3582, 0.3841, 0.9105], ["Nd", 0.2935, 0.7173, 0.9312], ["Nd", 0.6496, 0.754, 0.6361], ["O", 0.4621, 0.6778, 0.6186], ["O", 0.5926, 0.8258, 0.8821], ["O", 0.5176, 0.2795, 0.6224]]}, "definitions": "The barrier for holes is the channel's valence edge less the insulator's, and that for electrons is the insulator's conduction edge less the channel's. By our own rule, the glass's valence edge passes over one filled level for every 20 anions, which in oxides usually puts it 0.2 to 0.7 eV under the highest, and with nitrogen can put it further. Its conduction edge passes over up to as many empty levels that are spread over fewer than ten atoms.", "run_times": ["r²SCAN and HSE06 on the channel's crystal in our DFT code (8 atoms): 44 s on 16 vCPUs (Intel Xeon).", "melt, quench and vibrations of the glass with PET-MAD, 6 runs (95 atoms): 1,326 to 1,377 s each on 4 vCPUs (AMD EPYC).", "r²SCAN relaxation of the glass in our DFT code, 6 runs (95 atoms): 189 to 937 s each on 16 vCPUs (AMD EPYC).", "levels of the glass in our DFT code, once with HSE06 and twice with dielectric-dependent PBE0, 6 runs (95 atoms): 258 to 744 s each on 16 vCPUs (AMD EPYC, Intel Xeon).", "melt and quench of the insulator on the channel with PET-MAD, 10 runs (224 atoms): 914 to 1,237 s each on 16 vCPUs (AMD EPYC, Intel Xeon).", "r²SCAN relaxation of the stack in our DFT code, 10 runs (224 atoms): 381 to 754 s each on 16 vCPUs (AMD EPYC, Intel Xeon)."]}